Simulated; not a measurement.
{"formula": "InSbS2", "space_group": "R-3m", "property": "Seebeck coefficient against doping and temperature", "of": {"carriers": "electrons"}, "method": {"name": "Boltzmann equation at a constant relaxation time, on HSE06's bands with spin–orbit coupling, as our own script fitted them to its levels and r²SCAN's", "program": "The DFT code and BoltzTraP2 26.3.1", "known_error": "In our tests on five undoped semimetals at 300 K, it had the wrong sign in two, and missed the measured coefficients by 8 to 79 μV/K, while it gave another, Fe₂VAl, a false gap of about 1 eV. In later tests with the DFT code on ScAs and WSi₂, whose bands overlap by over 1 eV, it had the right signs, and missed their small coefficients by up to 7 μV/K. Our only test on a doped crystal whose bands overlap by over 0.1 eV in r²SCAN was Cu₃SbSe₄, which is really a semiconductor, and there it missed measured coefficients by up to 370 μV/K."}, "notes": ["Each mass is that of one parabolic band with as many electrons and the same conductivity or Seebeck coefficient. Those are of the electrons alone, and count the undoped crystal's own among them. The Seebeck mass is null where no such band was found.", "While one sign of carrier conducts, the coefficient depends on how the relaxation time changes with energy, and not on its length. The second set of values has scattering in proportion to the density of states, which in doped crystals missed measurements by more, nearly always falling short, and sometimes had the wrong sign. Among undoped semimetals it had the measured sign in CoSi, NbP, NbAs, TaAs and ScAs, but on r²SCAN's bands not in Fe₂VAl.", "Doping only moves the Fermi level in the static crystal's bands, which is crude at 10²¹ per cm³. Phonon drag and polarons are left out, and whether the crystal can be so doped or so heated isn't calculated."], "caution": "Some of these results are doubtful; see the notes after them.", "structure": {"cell": {"a": 3.701, "c": 24.877}, "sites": [["In", "3a", 0, 0, 0], ["Sb", "3b", 0, 0, 0.5], ["S", "6c", 0, 0, 0.3926]], "relaxed_in": "r²SCAN+rVV10", "starting_structure": "a calculated one from the Alexandria database"}, "values": {"seebeck_coefficient_microvolt_per_K": null}, "ground_state": {"method": "r²SCAN+rVV10", "program": "dft", "energy_above_hull_meV_per_atom": 107, "magnetic_order": "none"}, "notes_on_the_results": {"notes": ["The interpolation puts a band edge 43 meV beyond every calculated level, which is more than our check allows. So the figures are only a guide, and aren't counted as this crystal's values.", "The bands are r²SCAN's, corrected by a fit to HSE06's own levels at 60 k-points. Near the edges the fit misses a point that is left out of it by about 5 meV, on average.", "The bands have an overlap of 4.35 eV, against an overlap of 3.92 eV in r²SCAN with spin–orbit coupling. A narrow gap or an overlap can change much with the method, and these results with it.", "Within 0.3 eV of their bottom, the conduction bands have minima at a point near k = (0.32, 0.33, 0.04) (6 valleys). Here k is in the reciprocal axes of the conventional cell. Valleys with a barrier of under 15 meV between them count as one.", "BoltzTraP2 interpolated the bands from 827 k-points that symmetry leaves distinct, and misses further points in and around the overlap by about 3 meV.", "If the real crystal has a gap, even HSE06 may leave it too narrow or closed, since the structure was relaxed without one, which can move the bonds that set it.", "The undoped crystal's own electrons and holes change the coefficient by 10 μV/K or more up to 10²¹ per cm³ at 300 K, up to 10²¹ at 600 K and up to 10²¹ at 900 K, and the second set's often at heavier doping and lower temperature too. Those values hang on the overlap, and on giving electrons and holes the same relaxation time.", "The undoped values hang on the overlap, and the coefficient above all on the assumption that electrons and holes have the same relaxation time.", "The values without an axis are for grains of all orientations side by side. It can conduct under 5% as well along c as it does at best, so the coefficient there is of little use, and a few carriers of the other sign can set it.", "The highest power factor is sought among the dopings of 10¹⁷ to 10²¹ per cm³ that give the coefficient the carriers' own sign, and leave the Fermi level within 0.5 eV of the overlap. At 300, 600 and 900 K it is still rising at one of those limits. At 300, 600 and 900 K its coefficient is under 100 μV/K in size, so the carriers' own conduction of heat would leave a poor thermoelectric."]}, "run_times": {"this_property": ["r²SCAN single point, 2 runs (4 atoms): 4 s (100 k-points) and 12 s (2,700 k-points) on 4 vCPUs (AMD EPYC).", "r²SCAN single point with band energies (4 atoms, 512 k-points, bands at 267 k-points): 12 s on 4 vCPUs (AMD EPYC).", "r²SCAN+SOC single point with band energies, 9 runs (4 atoms, 675 k-points): from 5 s (bands at 2 k-points) to 15 s (bands at 267 k-points) on 16 vCPUs (AMD EPYC), summing to 81 s.", "Gaussian-process model of a hybrid's correction to the bands, 3 runs: 1 s each on 4 vCPUs (Intel Xeon), summing to 3 s.", "HSE06+SOC single point with band energies, 2 runs (4 atoms, 100 k-points, light settings): 43 s (bands at 26 k-points) and 55 s (bands at 20 k-points) on 16 vCPUs (AMD EPYC).", "BoltzTraP2, band interpolation and Boltzmann transport (4 atoms, 10 bands, 827 irreducible k-points): 39 s on 4 vCPUs (Intel Xeon).", "BoltzTraP2, band interpolation and search for valleys (4 atoms, 10 bands, 827 irreducible k-points): 33 s on 4 vCPUs (Intel Xeon).", "Together these used 55 vCPU-minutes."]}}